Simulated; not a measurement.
{"reaction": "[Sb(C₂H₄NO₂)(OH)₂(H₂O)] + C₂H₅NO₂ ⇌ [Sb(C₂H₄NO₂)₂(OH)(H₂O)] + H₂O", "what": "Exchange of hydroxide, oxide or water for C₂H₅NO₂, to give Sb(III) with 2 × glycinate, at a net charge of 0", "ligand": {"name": "glycinate", "as_a_neutral_molecule": "C₂H₅NO₂", "SMILES_without_its_movable_protons,_and_with_its_donors_numbered": "[NH2:1]CC([O-:2])=[O:3]"}, "about": "An equilibrium in water at 25 °C and infinite dilution, of the sort that decides what wet etches, cleans and polishes dissolve and keep in solution. A complex here has one central atom, and is given in its lowest form found, with whatever number of bound waters that has. Ions and ligands are crossed to fill series, so many of these species would really precipitate, polymerise or react further, or form too slowly to be seen, and none of that is considered.", "series": ["Exchange of hydroxide, oxide or water for C₂H₅NO₂, to give M(III) with 2 × glycinate, at a net charge of 0", "Exchange of hydroxide, oxide or water for L, with a charge of 0, to give Sb(III) with 2 × L, at a net charge of 0", "Exchange of hydroxide, oxide or water for C₂H₅NO₂, to give Sb(III) with n × glycinate, at a net charge of 0", "Exchange of hydroxide, oxide or water for C₂H₅NO₂, to give Sb(III) with 2 × glycinate, at a net charge of q"], "method": {"solvent": "There are two models of the water, both inside a continuum. The fuller one gives each solute 12 explicit outer waters, beyond any that are bound to its centre. The other has no outer waters. The continuum has no hydrogen bonds, and hydrates small or highly charged ions too weakly, so without outer waters a reaction that neutralises charge is often too favourable by many powers of ten.", "structures": "The learned potential OrbMol-v2, with a cheap continuum and corrections from DFT, searched the number of bound waters, the donors, the protons' places, the shape and the conformation. The lowest forms were then relaxed in B3LYP-D4 by PySCF, in C-PCM water with SMD's radii, with def2-SVP on H to F, def2-TZVP on heavier atoms (less the main groups' f functions), and diffuse functions on N, chalcogens and halogens. They were ranked by their free energy in ωB97M-V, the main method, less 8 kJ/mol for each bound water, which is our estimate of its gain from outer waters. The lowest was given outer waters, as were any close second and any likely form with one or two more bound waters, which may last only among outer ones. The lowest of those was then taken, by that method and the potential's vibrations, or by DFT's own where those were in doubt. It's used in every method. The model with no outer waters uses the form from which that cluster was begun, which needn't be its own lowest. Except under its clusters, a species is described below as it is with no outer waters.", "outer_waters": "The learned potential searched about 250 arrangements of the outer waters on that form, and B3LYP-D4 relaxed the whole of the likeliest cluster in which the solute keeps its protons and ligands. Its vibrations are from one-sided differences of DFT's forces, less the potential's estimate of their anharmonic error. A solute X has the chemical potential of X(H₂O)₁₂, less that of (H₂O)₁₂ at a twelfth of the liquid's concentration. One minimum so stands for the liquid's many arrangements. Bound waters may come off as it relaxes, which leaves more than 12 outer ones, and those further ones are subtracted at water's own chemical potential. The solute's conformation isn't searched again among the waters, so it may keep an inner hydrogen bond that they would really open. A free ligand, or an ion with only water's ligands, usually has the mean of two or three independent searches. Any CCSD(T) value with outer waters is ωB97M-V's, plus what CCSD(T) changes in the reaction without them, in which each proton is for this counted as H₃O⁺ less H₂O. There is none if a species has another form among the waters.", "free_energies": "All methods share the terms for nuclear motion: a rigid rotor with B3LYP-D4's unscaled harmonic vibrations, from differences of its forces, with Grimme's free-rotor entropy for modes under about 100 cm⁻¹. Small imaginary wavenumbers, which waters' nearly free turns often give, count as real. The terms include the spin's multiplicity and the symmetry number, which for a complex and its clusters is that of its donors on the nearest ideal polyhedron, halved if it's chiral and its ligand isn't. A linear complex has the whole molecule's, if that is larger. Other forms, conformers and orbital degeneracy aren't counted. Solutes are at 1 mol/L, and water is the pure liquid.", "energies": "Final energies are single points by PySCF, in the def2-TZVPD basis with density fitting, in SMD's continuum of water at 25 °C, with SMD18's radii for Br and I and at least 2 Å for each metal. Elements past Kr have def2's scalar-relativistic core potentials, and there is no other relativity, no spin–orbit coupling and no counterpoise correction. The second continuum is C-PCM, with 1.2 times the van der Waals radii (1.32 Å for H, and at least 2.4 Å for metals) and no surface tensions. The values in a vacuum are on the same structures. There most ions with two or more negative charges don't bind their last electrons, which only the basis holds in. CCSD(T) is a composite estimate of its basis limit in a vacuum, with ωB97M-V's solvation energy added: Hartree–Fock in quadruple zeta, MP2's correlation extrapolated from triple and quadruple zeta (both by PySCF), and Psi4's DLPNO-CCSD(T) less its local MP2 in triple zeta, with its normal cut-offs, but for a tight one on pairs and looser ones on triples. The bases are jun-cc-pV(n+d)Z for H, B to F and Al to Cl, cc-pwCVnZ for the d block, and aug-cc-pwCVnZ less its highest diffuse shell for the heavier p block, with core potentials from Cu on. The d block's outer cores and the heavier p block's d shells are correlated, and other cores are frozen. On 14 small reactions of ours, the local approximation was 0.014 eV (0.6% of their mean size) from canonical CCSD(T) on average, and at most 0.04 eV (3%), and bound every complex a little too weakly.", "water": "With outer waters, a water molecule's chemical potential is the step from (H₂O)₁₂ to (H₂O)₁₃, by the means of about 16 searches of each. Without them, it's that of one molecule in the continuum, at 55.34 mol/L.", "properties": "Charges, spins and Wiberg's bond orders are of ωB97M-V's orbitals in SMD, in intrinsic atomic orbitals that are built on the free atoms' Hartree–Fock orbitals. The frontier levels are that calculation's too, where the lowest empty one is often a diffuse state, and the dipole is about the centre of mass.", "tests": "Of 464 species that were searched again with twice the starts, 13 came out over 14 kJ/mol lower with outer waters, which is 2.5 powers of ten in a constant, and 13 as much higher. The largest fall was 25 kJ/mol. Of 925 searches of outer waters on ions that had several, 1 ended over 25 kJ/mol above their middle one, or the lower of two. Such a stray is left out, but wouldn't be noticed in a complex with a ligand, which nearly always has only one. In 189 reactions with no outer waters, ωB97M-V/def2-QZVPPD was 2.9 kJ/mol from the main method on average (4.2% of their free energies' mean size). In 189 reactions with no outer waters, ωB97M-V by Psi4 was 0.9 kJ/mol from the main method on average (1.3% of their free energies' mean size).", "runs": "The runs below include those on rival forms, whose warnings needn't apply to the forms that are used."}, "results": [{"model": "with 12 outer waters", "equation": "[Sb(C₂H₄NO₂)(OH)₂(H₂O)] + C₂H₅NO₂ ⇌ [Sb(C₂H₄NO₂)₂(OH)(H₂O)] + H₂O", "known_error": "We found too few measured constants of this sort to check it. As a rough guide, this is the check of our binding constants. Against 553 binding constants that were measured, or follow from measured constants, ωB97M-V's values with 12 outer waters were 2.5 powers of ten off on average (50% of their mean size), with a mean error of +1.8.", "scatter": "Independent searches of one solute's outer waters scatter by about 6 kJ/mol, which here is a standard deviation of about 1.5 in the value.", "log₁₀ K of exchange": {"ωB97M-V": 1.9, "PBE0-D3(BJ)": 1.8, "r²SCAN-D4": 2.4, "CCSD(T)": 1.5}, "agreement": "The 4 methods agree in sign, and span 0.9, or 47% of ωB97M-V's value. They share the structures and the model of the water, whose errors aren't in that spread."}, {"model": "with no outer waters", "equation": "[Sb(C₂H₄NO₂)(OH)₂(H₂O)] + C₂H₅NO₂ ⇌ [Sb(C₂H₄NO₂)₂(OH)(H₂O)] + H₂O", "known_error": "We found too few measured constants of this sort to check it. As a rough guide, this is the check of our binding constants. Against 553 binding constants that were measured, or follow from measured constants, ωB97M-V's values with no outer waters were 9.3 powers of ten off on average (185% of their mean size), with a mean error of +9.3.", "log₁₀ K of exchange": {"ωB97M-V": -1.1, "PBE0-D3(BJ)": -0.6, "r²SCAN-D4": -1.0, "LC-ωPBE-D3(BJ)": -1.3, "CCSD(T)": -1.6}, "agreement": "The 5 methods agree in sign, and span 1.0, or 91% of ωB97M-V's value. They share the structures and the model of the water, whose errors aren't in that spread.", "in_another_continuum": {"ωB97M-V in C-PCM": 0.5}}], "free_energy's_parts_kJ_per_mol": {"ωB97M-V energy in a vacuum": -94.5, "ωB97M-V SMD solvation": 73.5, "B3LYP-D4 nuclear motion, with spin and symmetry": 27.5, "total with no outer waters": 6.5, "ωB97M-V change to the model with outer waters": -17.6, "total with 12 outer waters": -11.1}, "species": [{"species": "[Sb(C₂H₄NO₂)(OH)₂(H₂O)]", "spin": "singlet", "coordination_number": 5, "shape": "irregular, and nearest to square pyramidal", "opposite_each_other": ["H₂O and carboxyl O of C₂H₄NO₂"], "bonds_to_the_centre": [{"donor": "carboxyl O of C₂H₄NO₂", "B3LYP-D4_lengths_Å": [2.157], "ωB97M-V_bond_orders": [0.46]}, {"donor": "amine N of C₂H₄NO₂", "B3LYP-D4_lengths_Å": [2.505], "ωB97M-V_bond_orders": [0.28]}, {"donor": "OH", "B3LYP-D4_lengths_Å": [2.023, 2.065], "ωB97M-V_bond_orders": [0.69, 0.64]}, {"donor": "H₂O", "B3LYP-D4_lengths_Å": [2.866], "ωB97M-V_bond_orders": [0.09]}], "ωB97M-V_charges_e": {"Sb": 1.58, "C₂H₄NO₂": -0.51, "OH, on average": -0.56, "H₂O": 0.05}, "most_positive_proton": {"on": "O", "ωB97M-V_charge_e": 0.416, "B3LYP-D4_bond_length_Å": 0.97}, "ωB97M-V_levels_eV": {"highest filled": -9.372, "lowest empty": 0.823}, "ωB97M-V_dipole_D": 10.82, "ωB97M-V_SMD_solvation_energy_kJ_per_mol": -136.2, "CCSD_T1_diagnostic": 0.0153, "B3LYP-D4_zero_point_energy_kJ_per_mol": 309.3, "symmetry_number": 0.5, "searched": {"relaxations by the learned potential": 704, "constitutions ranked by DFT": 66, "forms that DFT began to relax": 22}, "other_forms": [{"form": "[Sb(C₂H₅NO₂)(OH)₃]", "spin": "singlet", "shape": "seesaw", "donors": {"carboxyl O of C₂H₅NO₂": 1, "OH": 3}, "the_ligands'_movable_protons_are_on": {"amine N": 1}, "free_energy_above_it_with_no_outer_waters_kJ_per_mol": {"ωB97M-V": -5.7, "PBE0-D3(BJ)": -6.5, "r²SCAN-D4": -9.8, "LC-ωPBE-D3(BJ)": -5.8}}, {"form": "[Sb(C₂H₄NO₂)(OH)₂]", "spin": "singlet", "shape": "seesaw", "donors": {"amine N of C₂H₄NO₂": 1, "carboxyl O of C₂H₄NO₂": 1, "OH": 2}, "free_energy_above_it_with_no_outer_waters_kJ_per_mol": {"ωB97M-V": -9.8, "PBE0-D3(BJ)": -11.0, "r²SCAN-D4": -9.4, "LC-ωPBE-D3(BJ)": -12.1}}], "its_clusters_with_outer_waters": [{"hydrogen_bonds_given_to_the_outer_waters": 6, "hydrogen_bonds_taken_from_them": 6, "ωB97M-V_charge_on_them_e": -0.1, "B3LYP-D4_bonds_to_the_centre_Å": {"carboxyl O of C₂H₄NO₂": [2.179], "amine N of C₂H₄NO₂": [2.464], "OH": [2.01, 2.105], "H₂O": [2.833]}, "ωB97M-V_chemical_potential_less_that_with_no_outer_waters_kJ_per_mol": 8.3}]}, {"species": "C₂H₅NO₂", "spin": "singlet", "the_ligands'_movable_protons_are_on": {"amine N": 1}, "most_positive_proton": {"on": "N", "ωB97M-V_charge_e": 0.39, "B3LYP-D4_bond_length_Å": 1.029}, "ωB97M-V_most_negative_donor's_charge_e": -0.76, "ωB97M-V_levels_eV": {"highest filled": -9.966, "lowest empty": 1.012}, "ωB97M-V_dipole_D": 15.44, "ωB97M-V_SMD_solvation_energy_kJ_per_mol": -195.6, "CCSD_T1_diagnostic": 0.016, "B3LYP-D4_zero_point_energy_kJ_per_mol": 213.5, "symmetry_number": 1, "searched": {"relaxations by the learned potential": 264, "constitutions ranked by DFT": 4, "forms that DFT began to relax": 11}, "its_clusters_with_outer_waters": [{"hydrogen_bonds_given_to_the_outer_waters": 3, "hydrogen_bonds_taken_from_them": 3, "ωB97M-V_charge_on_them_e": -0.06, "ωB97M-V_chemical_potential_less_that_with_no_outer_waters_kJ_per_mol": -8.4}, {"hydrogen_bonds_given_to_the_outer_waters": 2, "hydrogen_bonds_taken_from_them": 3, "ωB97M-V_charge_on_them_e": -0.11, "ωB97M-V_chemical_potential_less_that_with_no_outer_waters_kJ_per_mol": -5.4}, {"hydrogen_bonds_given_to_the_outer_waters": 3, "hydrogen_bonds_taken_from_them": 5, "ωB97M-V_charge_on_them_e": -0.12, "ωB97M-V_chemical_potential_less_that_with_no_outer_waters_kJ_per_mol": -6.4}]}, {"species": "[Sb(C₂H₄NO₂)₂(OH)(H₂O)]", "spin": "singlet", "coordination_number": 6, "shape": "distorted pentagonal pyramidal", "bonds_to_the_centre": [{"donor": "carboxyl O of C₂H₄NO₂", "B3LYP-D4_lengths_Å": [2.358, 2.418], "ωB97M-V_bond_orders": [0.29, 0.25]}, {"donor": "amine N of C₂H₄NO₂", "B3LYP-D4_lengths_Å": [2.365, 2.402], "ωB97M-V_bond_orders": [0.4, 0.37]}, {"donor": "OH", "B3LYP-D4_lengths_Å": [2.012], "ωB97M-V_bond_orders": [0.71]}, {"donor": "H₂O", "B3LYP-D4_lengths_Å": [2.708], "ωB97M-V_bond_orders": [0.13]}], "ωB97M-V_charges_e": {"Sb": 1.55, "C₂H₄NO₂, on average": -0.54, "H₂O": 0.07, "OH": -0.53}, "most_positive_proton": {"on": "O", "ωB97M-V_charge_e": 0.418, "B3LYP-D4_bond_length_Å": 0.971}, "ωB97M-V_levels_eV": {"highest filled": -9.232, "lowest empty": 0.829}, "ωB97M-V_dipole_D": 15.08, "ωB97M-V_SMD_solvation_energy_kJ_per_mol": -227.5, "CCSD_T1_diagnostic": 0.0158, "B3LYP-D4_zero_point_energy_kJ_per_mol": 463.8, "symmetry_number": 1, "searched": {"relaxations by the learned potential": 264, "constitutions ranked by DFT": 32, "forms that DFT began to relax": 9}, "other_forms": [{"form": "[Sb(C₂H₄NO₂)₂(OH)]", "spin": "singlet", "shape": "square pyramidal", "donors": {"amine N of C₂H₄NO₂": 2, "carboxyl O of C₂H₄NO₂": 2, "OH": 1}, "free_energy_above_it_with_no_outer_waters_kJ_per_mol": {"ωB97M-V": -7.5, "PBE0-D3(BJ)": -7.9, "r²SCAN-D4": -5.1, "LC-ωPBE-D3(BJ)": -10.0}}, {"form": "[Sb(C₂H₄NO₂)₂(OH)]", "spin": "singlet", "shape": "seesaw", "donors": {"amine N of C₂H₄NO₂": 2, "carboxyl O of C₂H₄NO₂": 1, "OH": 1}, "free_energy_above_it_with_no_outer_waters_kJ_per_mol": {"ωB97M-V": -2.4, "PBE0-D3(BJ)": -6.0, "r²SCAN-D4": -1.9, "LC-ωPBE-D3(BJ)": -8.1}}], "B3LYP-D4_harmonic_wavenumbers_cm⁻¹": "32 58 61 68 74 86 115 116 132 138 143 161 177 191 215 240 244 283 340 374 399 429 498 505 545 576 582 618 633 715 723 900 909 914 949 952 1073 1080 1087 1116 1169 1176 1308 1313 1356 1358 1396 1400 1434 1440 1562 1578 1584 1619 1624 3070 3080 3129 3140 3466 3468 3540 3540 3742 3772 3826", "B3LYP-D4_atoms_Å": "Sb 0.000 0.000 0.000; N -1.438 0.694 -1.794; C -1.231 -0.115 -3.004; C -0.924 -1.578 -2.676; O -1.045 -2.426 -3.578; O -0.524 -1.833 -1.488; H -2.399 0.594 -1.453; H -1.303 1.687 -2.004; H -0.360 0.282 -3.549; H -2.098 -0.069 -3.680; N -0.844 2.051 0.822; C -0.936 2.091 2.291; C 0.129 1.221 2.961; O 0.686 0.328 2.232; O 0.372 1.400 4.166; H -0.196 2.771 0.486; H -1.754 2.267 0.408; H -1.915 1.694 2.596; H -0.856 3.119 2.670; O 1.036 -2.354 0.846; O -1.650 -0.723 0.895; H -1.972 -1.482 0.382; H 0.643 -2.605 1.697; H 0.608 -2.933 0.194", "forms_compared_with_outer_waters": {"about": "Each is from its own search, and as DFT left it. Their free energies are by ωB97M-V and the learned potential's vibrations, and are unsure by about 10 kJ/mol. ", "forms": [{"form": "[Sb(C₂H₄NO₂)₂(OH)(H₂O)]", "spin": "singlet", "shape": "pentagonal pyramidal", "donors": {"amine N of C₂H₄NO₂": 2, "carboxyl O of C₂H₄NO₂": 2, "H₂O": 1, "OH": 1}, "free_energy_kJ_per_mol": 0}, {"form": "[Sb(C₂H₄NO₂)₂(OH)]", "spin": "singlet", "shape": "square pyramidal", "donors": {"amine N of C₂H₄NO₂": 2, "carboxyl O of C₂H₄NO₂": 2, "OH": 1}, "free_energy_kJ_per_mol": 21}]}, "its_clusters_with_outer_waters": [{"hydrogen_bonds_given_to_the_outer_waters": 5, "hydrogen_bonds_taken_from_them": 6, "ωB97M-V_charge_on_them_e": -0.17, "B3LYP-D4_bonds_to_the_centre_Å": {"amine N of C₂H₄NO₂": [2.342, 2.378], "carboxyl O of C₂H₄NO₂": [2.411, 2.44], "OH": [2.015], "H₂O": [2.725]}, "ωB97M-V_chemical_potential_less_that_with_no_outer_waters_kJ_per_mol": -25.0}], "the_first_cluster's_B3LYP-D4_atoms_Å": "Sb 0.000 0.000 0.000; N -1.165 0.886 -1.829; C -0.819 0.189 -3.074; C -0.690 -1.316 -2.849; O -0.853 -2.089 -3.815; O -0.399 -1.697 -1.665; H -2.173 0.763 -1.647; H -1.015 1.903 -1.931; H 0.156 0.552 -3.437; H -1.563 0.376 -3.861; N -0.617 2.105 0.918; C -0.969 2.089 2.346; C -0.318 0.935 3.093; O 0.309 0.068 2.419; O -0.459 0.888 4.343; H 0.220 2.676 0.766; H -1.372 2.559 0.392; H -2.056 1.972 2.445; H -0.692 3.033 2.840; O 0.868 -2.332 1.109; O -1.807 -0.637 0.624; H -2.242 -1.228 -0.034; H 0.573 -2.160 2.017; H 0.288 -3.056 0.764; O -2.570 -4.044 -2.933; H -1.870 -3.455 -3.303; H -2.084 -4.689 -2.395; O -1.338 3.842 -2.009; H -0.625 4.367 -1.615; H -2.030 3.792 -1.309; O -2.664 -1.780 2.927; H -2.232 -1.324 2.162; H -1.977 -1.844 3.632; O -2.831 1.813 5.347; H -1.935 1.562 5.011; H -2.889 2.771 5.213; O -3.909 1.096 0.946; H -4.191 0.942 1.880; H -3.112 0.521 0.845; O -4.388 0.332 3.554; H -3.812 -0.455 3.411; H -3.883 0.893 4.188; O -3.490 -2.296 -0.946; H -3.168 -2.891 -1.663; H -3.572 -2.881 -0.160; O -0.749 -1.779 4.933; H -1.149 -1.873 5.811; H -0.560 -0.813 4.837; O -3.144 -3.889 1.290; H -3.006 -3.222 2.012; H -3.684 -4.599 1.667; O -0.750 -4.084 -0.205; H -0.792 -3.350 -0.855; H -1.607 -4.063 0.272; O -3.273 3.530 -0.042; H -3.286 4.177 0.679; H -3.544 2.667 0.371; O -4.167 0.286 -1.747; H -4.325 0.691 -0.872; H -3.998 -0.655 -1.520"}], "run_times": ["a search by a learned potential (OrbMol-v2, with a cheap continuum), with single points by B3LYP-D4 in C-PCM water in PySCF, 5 runs (3 to 20 atoms): 18 to 233 s each on 8 vCPUs (AMD EPYC, Intel Xeon).", "relaxation of the likeliest forms by B3LYP-D4 in C-PCM water, in PySCF, 5 runs (17 to 27 atoms): 180 to 956 s each on 8 vCPUs (AMD EPYC, Intel Xeon).", "a search by a learned potential (OrbMol-v2, with a cheap continuum), with single points and forces by B3LYP-D4 in C-PCM water in PySCF, 2 runs (17 to 20 atoms): 381 to 508 s each on 8 vCPUs (AMD EPYC, Intel Xeon).", "relaxation of the likeliest forms by B3LYP-D4 in C-PCM water, in PySCF, 3 runs (3 to 10 atoms): 17 to 198 s each on 4 vCPUs (AMD EPYC).", "vibrations by B3LYP-D4 in C-PCM water, in PySCF, 2 runs (3 to 10 atoms): 5 to 87 s each on 4 vCPUs (AMD EPYC).", "def2-TZVPD single points in PySCF, in four functionals in SMD water, and in ωB97M-V also in C-PCM and a vacuum, 14 runs (3 to 24 atoms): 11 to 1,044 s each on 4 vCPUs (AMD EPYC, Intel Xeon).", "vibrations by B3LYP-D4 in C-PCM water, in PySCF, 6 runs (14 to 24 atoms): 185 to 995 s each on 16 vCPUs (AMD EPYC, Intel Xeon).", "a search for forms with more bound waters by a learned potential (OrbMol-v2, with a cheap continuum), with single points by B3LYP-D4 in C-PCM water in PySCF (20 atoms): 59 s on 8 vCPUs (AMD EPYC).", "a search of outer waters by a learned potential (OrbMol-v2, with a cheap continuum), 7 runs (46 to 60 atoms): 730 to 1,637 s each on 32 vCPUs (AMD EPYC).", "relaxation with outer waters by B3LYP-D4 in C-PCM water, in PySCF, 7 runs (46 to 60 atoms): 357 to 883 s each on 16 vCPUs (AMD EPYC, Intel Xeon).", "def2-TZVPD single points in PySCF, in three functionals in SMD water, 4 runs (46 to 53 atoms): 569 to 1,022 s each on 16 vCPUs (AMD EPYC, Intel Xeon).", "vibrations with outer waters by B3LYP-D4 in C-PCM water, in PySCF, 8 runs (46 to 60 atoms): 1,447 to 3,064 s each on 32 vCPUs (AMD EPYC, Intel Xeon).", "a search by a learned potential (OrbMol-v2, with a cheap continuum), with single points and forces by B3LYP-D4 in C-PCM water in PySCF (27 atoms): 988 s on 16 vCPUs (AMD EPYC).", "def2-TZVPD single points in PySCF, in three functionals in SMD water, 2 runs (57 to 60 atoms): 1,013 to 1,186 s each on 32 vCPUs (AMD EPYC)."]}